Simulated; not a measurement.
{"material": "amorphous ZnSnO₃", "defect": "interstitial B", "method": "These results are calculated by density functional theory, in the hybrid HSE06 unless a key names another functional. The film is modelled by 6 periodic cells, with no surface, which were chosen from 8 for a low energy and a wide gap. First the learned potential PET-MAD-S 1.6 quenched them from the melt at about 60 K/ps, with springs to keep hot anions from pairing. r²SCAN then aged each by keeping whichever of over 100 local disturbances lowered it, and r²SCAN+rVV10 relaxed it to zero stress. Plain r²SCAN then relaxed its atoms once more. Each site is a random hollow of a cell. The film only relaxes about the defect, and isn't melted or annealed with it, so an impurity that was there during growth may be bonded otherwise. The search can move the defect by a bond or more, and to another place at each charge. Our plane-wave PAW DFT code relaxed each charge at fixed volume and spin, first in r²SCAN (500 eV) from distorted starts and from the neighbouring charges' structures, and then in HSE06 (450 eV) from the best of those, at the k-point (¼, ¼, ¼), with Γ too for the band edges. Spin–orbit coupling and zero-point motion are left out. Charged cells have Kumagai and Oba's correction, and vertical levels that of Gake et al., both in our own code, with the film's dielectric constants from perturbation theory in r²SCAN, at Γ in one to three of its cells.", "known_error": "In our tests, mostly on vacancies, H and main-group guests in oxides and nitrides, a site's thermodynamic level in HSE06 moved by 0.05 eV in VASP at the same structures (root mean square), by 0.2 in a cell four times as large, and by 0.2 with 60% more starts, which moved a mean of six sites by 0.1. Most hardly moved, and a few by 1 eV or more. Those starts moved HSE06's vertical levels by 0.4 eV, and formation energies in both HSE06 and r²SCAN by 0.2, apart from two sites in Si₃N₄. Where we compared them, HSE06's gaps of such cells lay from about 1.5 eV under measured ones (SiO₂ and AlN) to about 1 over (Nb₂O₅), so whether a level near an edge is in a real film's gap isn't settled.", "check_against_measurements": "In HSE06, eleven vertical levels in amorphous oxides were 0.9 eV from measured absorption, photoemission and detrapping energies (root mean square), which misses our bar of 0.6, though an absorption also has the attraction that these leave out. The error in a change was 1.2 eV, against 2.1 for predicting none. HSE06's thermodynamic levels in two silicate glasses failed against redox potentials in melts: under 80% of pairs were in order, and changes were worse than predicting none. A melt compensates each charge and these cells don't, and the errors follow the defect's charge, by about 1 eV for each unit.", "definitions": "A level is the Fermi level at which two relaxed charges are equal in energy, whatever barrier lies between them. A vertical level keeps the atoms of its first charge, and has no attraction between electron and hole. Each method's edges are its own highest filled and lowest empty levels of the same cell with nothing added. They can be tail states, and they and the film's own traps can lie on the miscoordinated atoms that a fast quench leaves. U is the level at which a charge gains an electron less that at which it loses one. It is given only at sites where every carrier is on or beside the defect, and the spin on the B changes in both steps with no bond between anions made or broken, so its mean needn't be the difference of the mean levels. A carrier counts as spread if under about half of it lies in a sphere of 15 atoms' volume. So small a cell can't hold a shallow, hydrogen-like state. A state with no unpaired electron is spin-restricted. Each method has its own state of each charge, which is the lowest that it found, except that one with a spread carrier has to be 0.7 eV lower to count, and one with a carrier trapped elsewhere 0.5 eV. Charges that weren't tried can be lower, as the film itself can trap further carriers. A bond is any contact within 0.45 Å of the covalent radii's sum that no third atom bridges at over 80°. Formation energies have the Fermi level at the method's own valence edge, and exchange atoms with α-rhombohedral B. They leave out what the glass itself gained, where undoing the defect shows a gain. If the B held all the change, its formal valence would be the charge. An atom's spin or share is that in its Voronoi cell.", "charges_tried": ["+3", "+2", "+1"], "site": "4 of 6", "place_angstrom": [5.93, 10.44, 4.19], "the_host_cells_atoms_by_number_of_bonds_in_r2scan": {"O": {"2": 1, "3": 41, "4": 21}, "Sn": {"5": 6, "6": 15}, "Zn": {"3": 2, "4": 13, "5": 5, "6": 1}}, "structure_before_relaxing_made_from_the_r2scan_host": {"lattice_angstrom": [[10.878, 0.006, -0.156], [0.005, 10.866, -0.196], [-0.155, -0.196, 11.021]], "positions_angstrom": {"O1": [0.79, 6.66, 10.83], "O2": [1.73, 5.79, 3.19], "O3": [7.21, 0.14, 10.57], "O4": [5.81, 7.88, 1.13], "O5": [3.27, 4.72, 0.95], "O6": [8.1, 3.41, 1.06], "O7": [7.41, 4.2, 3.84], "O8": [0.83, 9.95, 6.44], "O9": [6.06, 5.36, 0.5], "O10": [10.7, 8.04, 2.7], "O11": [5.82, 1.5, 4.81], "O12": [10.4, 9.46, -0.04], "O13": [7.5, 3.48, 9.47], "O14": [6.75, 4.44, 6.76], "O15": [9.87, 5.52, 4.72], "O16": [2.96, 7.8, 2.01], "O17": [8.99, 9.56, 7.73], "O18": [9.81, 4.6, 7.81], "O19": [7.84, 8.43, 10.53], "O20": [10.19, 10.76, 4.23], "O21": [3.3, 8.38, 7.54], "O22": [1.54, 9.89, 9.2], "O23": [3.86, 0.44, 8.86], "O24": [8.97, 5.85, 9.97], "O25": [3.76, -0.02, 6.11], "O26": [9.73, 0.83, 9.32], "O27": [2.49, 2.2, 0.4], "O28": [3.95, 6.12, 5.53], "O29": [7.35, 7.23, 4.54], "O30": [10.14, 4.3, 2.32], "O31": [4.91, 6.12, 2.88], "O32": [1.84, 1.92, 5.36], "O33": [6.5, 1.12, 7.86], "O34": [8.63, 6.58, 1.6], "O35": [1.5, 3.01, 2.9], "O36": [5.41, 2.82, 1.73], "O37": [4.01, 3.56, 3.97], "O38": [3.8, 2.98, 6.84], "O39": [7.75, 9.29, 2.17], "O40": [5.23, 10.65, 1.62], "O41": [3.5, 1.09, 3.16], "O42": [1.72, 4.1, 8.83], "O43": [4.67, 3.0, 9.84], "O44": [4.52, 8.79, 3.88], "O45": [7.25, 10.03, 5.17], "O46": [1.22, 1.34, 7.93], "O47": [6.4, 6.35, 9.11], "O48": [6.02, 8.67, 7.16], "O49": [8.35, 6.66, 7.02], "O50": [9.0, 1.54, 6.76], "O51": [5.23, 9.17, 9.79], "O52": [10.28, 2.73, 4.35], "O53": [3.89, 5.8, 8.02], "O54": [3.52, 7.13, 10.26], "O55": [10.76, 1.19, 1.8], "O56": [1.66, 10.2, 3.4], "O57": [9.75, 8.15, 5.33], "O58": [1.45, 4.71, 5.99], "O59": [1.88, 7.72, 5.15], "O60": [2.55, 10.08, 0.68], "O61": [0.76, 6.72, 7.92], "O62": [7.9, 1.26, 2.95], "O63": [10.71, 3.93, 10.73], "Sn64": [6.34, 3.48, 0.01], "Sn65": [9.3, 4.96, 0.64], "Sn66": [7.91, 8.45, 6.25], "Sn67": [0.55, 4.47, 4.11], "Sn68": [7.85, 5.16, 8.32], "Sn69": [3.32, 6.93, 3.86], "Sn70": [8.88, 9.98, 9.74], "Sn71": [2.45, 6.61, 6.84], "Sn72": [6.51, 9.68, 0.46], "Sn73": [4.84, 7.52, 8.68], "Sn74": [3.37, 2.98, 2.11], "Sn75": [4.36, 6.45, 0.9], "Sn76": [10.35, 0.28, 7.44], "Sn77": [3.89, 1.79, 5.08], "Sn78": [1.74, 3.07, 7.1], "Sn79": [3.5, 9.91, 2.43], "Sn80": [8.72, 3.0, 3.04], "Sn81": [0.16, 5.34, 9.41], "Sn82": [0.42, 9.03, 4.6], "Sn83": [2.56, 10.3, 7.49], "Sn84": [0.66, 1.23, 3.84], "Zn85": [7.7, 5.4, 5.32], "Zn86": [4.86, 2.05, 8.22], "Zn87": [1.83, 8.23, 10.15], "Zn88": [8.21, 1.94, 8.58], "Zn89": [8.4, 10.45, 3.55], "Zn90": [10.22, 6.28, 6.47], "Zn91": [2.9, 3.63, 10.24], "Zn92": [9.32, 8.44, 1.23], "Zn93": [9.17, 6.95, 3.56], "Zn94": [4.89, 4.78, 6.7], "Zn95": [0.6, 2.69, 0.96], "Zn96": [7.25, 1.08, 6.02], "Zn97": [5.64, 4.38, 3.31], "Zn98": [5.23, 9.6, 5.56], "Zn99": [7.25, 6.86, -0.06], "Zn100": [0.74, 10.53, 1.01], "Zn101": [2.76, 0.31, 10.47], "Zn102": [5.98, 1.25, 2.86], "Zn103": [1.1, 6.97, 1.72], "Zn104": [6.34, 7.88, 3.04], "Zn105": [5.85, 10.46, 8.57], "B106": [5.93, 10.44, 4.19]}}, "gap_in_hse06_ev": 2.5, "gap_in_r2scan_ev": 1.29, "levels": [{"charges": "+3/+2", "above_valence_edge_in_hse06_ev": null, "below_conduction_edge_in_hse06_ev": null, "notes_on_hse06": ["Here there is no value, as a carrier is spread over the cell at charge +2."]}, {"charges": "+2/+1", "above_valence_edge_in_hse06_ev": null, "below_conduction_edge_in_hse06_ev": null, "notes_on_hse06": ["Here there is no value, as a carrier is spread over the cell at charge +2 and +1."]}], "states_in_hse06": [{"charge": "+3", "unpaired_electrons": 0, "lowest_of_the_charges_tried_at_fermi_levels": "throughout the gap", "formation_energy_in_r2scan_ev": -7.13, "correction_included_in_hse06_ev": 1.07, "bonds_of_the_added_B": "O at 1.36, O at 1.37, O at 1.41 Å", "unpaired_electrons_tried_in_either_method": [0], "starts": {"HSE06": 1, "r²SCAN": 9}, "largest_force_ev_per_angstrom": 0.038, "relaxed_positions_of_atoms_that_moved_over_0.15_angstrom": {"O3": [7.08, 0.14, 10.44], "O7": [7.58, 3.91, 3.99], "O8": [0.7, 9.77, 6.59], "O10": [10.77, 8.27, 2.66], "O11": [6.01, 1.48, 5.26], "O12": [10.26, 9.76, -0.05], "O15": [9.91, 5.73, 4.67], "O17": [8.84, 9.64, 7.58], "O18": [9.78, 4.45, 7.92], "O20": [10.25, 11.02, 4.58], "O22": [1.66, 9.84, 9.32], "O26": [9.8, 0.82, 9.06], "O29": [7.21, 7.27, 4.58], "O32": [1.97, 2.06, 5.35], "O33": [6.25, 0.72, 7.46], "O37": [4.29, 3.47, 4.02], "O41": [3.83, 1.05, 3.26], "O45": [7.08, 10.25, 5.38], "O46": [1.09, 1.32, 7.7], "O48": [5.94, 8.46, 7.13], "O50": [8.87, 1.84, 6.74], "O55": [10.61, 1.4, 2.0], "O56": [1.66, 10.38, 3.54], "O57": [9.36, 8.64, 4.92], "O60": [2.4, 10.19, 0.86], "O62": [7.83, 1.22, 3.14], "Sn70": [8.81, 10.1, 9.59], "Sn76": [10.13, 0.33, 7.05], "Sn80": [8.91, 2.79, 2.85], "Sn83": [2.39, 10.39, 7.57], "Sn84": [0.71, 1.36, 3.97], "Zn85": [7.81, 5.52, 5.17], "Zn88": [9.02, 2.53, 8.61], "Zn89": [8.4, 10.39, 3.75], "Zn90": [10.28, 5.96, 6.54], "Zn92": [9.31, 8.59, 1.17], "Zn93": [9.18, 7.18, 3.5], "Zn95": [0.73, 2.85, 1.1], "Zn96": [7.56, 2.78, 5.71], "Zn97": [5.86, 4.37, 3.2], "Zn98": [4.6, 9.11, 5.85], "Zn100": [0.6, 10.74, 1.06], "Zn102": [5.98, 1.15, 2.7], "Zn105": [5.73, 10.44, 8.68], "B106": [6.47, 11.34, 5.94]}}, {"charge": "+2", "unpaired_electrons": 1, "carriers": "some spread over the cell", "bonds_of_the_added_B": "O at 1.36, O at 1.37, O at 1.41 Å", "atoms_with_most_spin": [{"atom": "Sn78", "spin": 0.04, "from_the_added_atom_angstrom": 5.4, "bonds": "O at 2.00, O at 2.00, O at 2.03, O at 2.06, O at 2.09 Å"}], "unpaired_electrons_tried_in_either_method": [1], "starts": {"HSE06": 2, "r²SCAN": 17}, "largest_force_ev_per_angstrom": 0.024, "relaxed_positions_of_atoms_that_moved_over_0.15_angstrom": {"O3": [7.08, 0.14, 10.44], "O7": [7.58, 3.91, 3.99], "O8": [0.7, 9.77, 6.58], "O10": [10.77, 8.26, 2.66], "O11": [6.02, 1.48, 5.26], "O12": [10.26, 9.76, -0.04], "O15": [9.9, 5.73, 4.67], "O17": [8.84, 9.64, 7.59], "O18": [9.78, 4.45, 7.92], "O20": [10.25, 11.02, 4.58], "O22": [1.66, 9.84, 9.32], "O26": [9.8, 0.83, 9.07], "O29": [7.21, 7.27, 4.58], "O32": [1.97, 2.06, 5.35], "O33": [6.25, 0.72, 7.46], "O37": [4.28, 3.47, 4.02], "O40": [5.17, 10.54, 1.53], "O41": [3.83, 1.05, 3.26], "O45": [7.08, 10.25, 5.38], "O46": [1.1, 1.3, 7.7], "O48": [5.94, 8.47, 7.13], "O50": [8.87, 1.84, 6.74], "O55": [10.6, 1.41, 1.99], "O56": [1.66, 10.37, 3.53], "O57": [9.35, 8.64, 4.92], "O60": [2.4, 10.18, 0.85], "O62": [7.82, 1.21, 3.14], "Sn70": [8.81, 10.11, 9.6], "Sn76": [10.14, 0.33, 7.05], "Sn80": [8.91, 2.78, 2.85], "Sn83": [2.4, 10.39, 7.56], "Sn84": [0.71, 1.36, 3.96], "Zn85": [7.81, 5.52, 5.17], "Zn88": [9.03, 2.54, 8.61], "Zn89": [8.41, 10.39, 3.75], "Zn90": [10.28, 5.96, 6.54], "Zn92": [9.31, 8.59, 1.17], "Zn93": [9.17, 7.18, 3.5], "Zn95": [0.73, 2.85, 1.09], "Zn96": [7.57, 2.79, 5.71], "Zn97": [5.86, 4.37, 3.2], "Zn98": [4.6, 9.1, 5.84], "Zn100": [0.61, 10.74, 1.07], "Zn102": [5.97, 1.15, 2.7], "Zn105": [5.74, 10.44, 8.68], "B106": [6.47, 11.34, 5.94]}}, {"charge": "+1", "unpaired_electrons": 0, "carriers": "some spread over the cell", "bonds_of_the_added_B": "O at 1.36, O at 1.37, O at 1.41 Å", "other_minima": [{"uncorrected_energy_over_this_in_hse06_ev": 0.79, "unpaired_electrons": 2}], "unpaired_electrons_tried_in_either_method": [0, 2], "starts": {"HSE06": 2, "r²SCAN": 18}, "largest_force_ev_per_angstrom": 0.017, "relaxed_positions_of_atoms_that_moved_over_0.15_angstrom": {"O3": [7.08, 0.14, 10.44], "O7": [7.58, 3.9, 3.98], "O8": [0.7, 9.75, 6.57], "O10": [10.76, 8.25, 2.66], "O11": [6.02, 1.48, 5.26], "O12": [10.26, 9.76, -0.04], "O15": [9.89, 5.74, 4.67], "O17": [8.83, 9.64, 7.59], "O18": [9.78, 4.45, 7.92], "O20": [10.25, 11.01, 4.57], "O22": [1.66, 9.84, 9.32], "O26": [9.8, 0.83, 9.08], "O29": [7.2, 7.27, 4.58], "O32": [1.97, 2.05, 5.34], "O33": [6.25, 0.72, 7.46], "O37": [4.28, 3.47, 4.02], "O40": [5.17, 10.54, 1.52], "O41": [3.83, 1.05, 3.26], "O45": [7.08, 10.25, 5.38], "O46": [1.11, 1.29, 7.71], "O48": [5.94, 8.47, 7.14], "O50": [8.87, 1.84, 6.74], "O55": [10.59, 1.41, 1.98], "O56": [1.65, 10.36, 3.51], "O57": [9.35, 8.64, 4.91], "O60": [2.39, 10.16, 0.84], "O62": [7.81, 1.2, 3.13], "Sn70": [8.81, 10.11, 9.6], "Sn76": [10.14, 0.32, 7.05], "Sn80": [8.91, 2.77, 2.84], "Sn83": [2.4, 10.38, 7.56], "Sn84": [0.71, 1.36, 3.96], "Zn85": [7.8, 5.52, 5.16], "Zn88": [9.04, 2.54, 8.61], "Zn89": [8.41, 10.39, 3.75], "Zn90": [10.27, 5.96, 6.55], "Zn93": [9.16, 7.17, 3.5], "Zn95": [0.72, 2.84, 1.08], "Zn96": [7.57, 2.79, 5.71], "Zn97": [5.85, 4.36, 3.2], "Zn98": [4.6, 9.09, 5.84], "Zn100": [0.61, 10.74, 1.07], "Zn102": [5.97, 1.15, 2.7], "Zn105": [5.74, 10.42, 8.67], "B106": [6.47, 11.34, 5.94]}}]}